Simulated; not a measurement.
{"formula": "MnCrO3", "space_group": "P-1", "property": "dielectric response", "method": {"name": "r²SCAN+U (U = 1.7 eV on Mn and 1 eV on Cr) finite displacements for the vibrations and the Born charges, by forces and Berry phases, and HSE06 perturbation theory for the electronic permittivity, at 0 K, in its magnetic order", "program": "dft", "known_error": "In our tests of this method on magnetic insulators in which HSE06 gave a value, most of them with a U, the electronic permittivity was typically 5% from the measured one (12 crystals, whose mean errors reached 10%), and the static one typically 7% (15, many measured at room temperature, whose mean errors reached 21%)."}, "notes": ["Perturbation theory here doesn't take r²SCAN with spin, so the electronic permittivity is HSE06's, on the same structure.", "The indices and the reflectance, at normal incidence, hold well below the gap and above the vibrations, and the polarisability is by Clausius and Mossotti's relation. A single permittivity is a mean over directions, and the single index and the reflectance follow from the mean electronic permittivity. The principal indices are listed lowest first, and the birefringence is their spread.", "Tensors have x along a and y in the plane of a and b, and a Born tensor is that of the atom at its site's listed position, with a row for each direction of the field. An element's sites are numbered in the structure's order.", "The listed frequencies are harmonic, at Γ and transverse, with each degenerate set given once. Stability away from Γ wasn't calculated.", "The remaining notes are on the crystal's structure and ground state.", "In our tests on oxides, the gap in r²SCAN with a U missed measured ones by 0.5 eV on average, and was about as often too wide as too narrow.", "r²SCAN+U can choose the wrong magnetic order, or give one to a crystal that really has none.", "With a U, an order of the d orbitals can distort a crystal far more than it really does."], "caution": "Some of these results are doubtful; see the notes after them.", "values": {"static_permittivity": 12.1, "electronic_permittivity": 5.58, "ionic_permittivity": 6.49, "refractive_index": 2.36, "principal_refractive_indices": [2.185, 2.434, 2.458], "birefringence": 0.273, "reflectance_below_the_gap": 0.164, "electronic_polarisability_Å3_per_formula_unit": 7.23, "static_permittivity_tensor": [[11.1, -0.1, 0.5], [-0.1, 11.5, -1.7], [0.5, -1.7, 13.6]], "electronic_permittivity_tensor": [[5.81, 0.36, -0.23], [0.36, 5.12, 0.38], [-0.23, 0.38, 5.81]], "born_charges_e": [{"site": "Mn", "mean": 3.38, "tensor": [[3.59, 0.57, -0.21], [0.21, 2.97, -0.01], [-0.34, 0.28, 3.56]]}, {"site": "Cr", "mean": 3.06, "tensor": [[2.93, -0.38, -0.04], [0.29, 3.18, 0.09], [0.27, -0.35, 3.06]]}, {"site": "O1", "mean": -2.05, "tensor": [[-2.37, -0.07, -0.02], [-0.1, -1.8, -0.62], [-0.23, -0.65, -1.99]]}, {"site": "O2", "mean": -2.16, "tensor": [[-2.0, -0.33, -0.74], [-0.44, -2.1, 0.24], [-0.96, 0.32, -2.37]]}, {"site": "O3", "mean": -2.22, "tensor": [[-2.16, 0.2, 1.01], [0.05, -2.26, 0.3], [1.26, 0.4, -2.26]]}], "infrared_active_frequencies_cm-1": [215, 299, 318, 395, 416, 428, 461, 511, 531, 550, 590, 607], "permittivity_that_each_adds": [1.08, 0.12, 0.55, 0.18, 0.3, 0.23, 1.01, 0.81, 0.79, 0.62, 0.71, 0.11], "other_optical_frequencies_cm-1": [185, 253, 267, 285, 292, 341, 350, 386, 438, 456, 488, 513, 578, 610, 663], "highest_polar_longitudinal_frequency_cm-1": 749}, "structure": {"cell": {"a": 4.888, "b": 5.025, "c": 5.281, "alpha": 63.41, "beta": 89.2, "gamma": 62.83}, "sites": [["Mn", "2i", 0.1437, 0.2141, 0.4435], ["Cr", "2i", 0.3473, 0.8063, 0.037], ["O", "2i", 0.0512, 0.0017, 0.2532], ["O", "2i", 0.2695, 0.282, 0.7515], ["O", "2i", 0.4193, 0.3362, 0.2302]], "relaxed_in": "r²SCAN+U (U = 1.7 eV on Mn and 1 eV on Cr)", "starting_structure": "a calculated one from the Open Quantum Materials Database"}, "ground_state": {"method": "r²SCAN+U", "program": "dft", "energy_above_hull_meV_per_atom": 41, "magnetic_order": "antiferromagnetic", "kind_of_order_is_decided_in_this_method": false}, "notes_on_the_results": {"notes": ["Of the 6.49 that the ions add to the mean permittivity, 1.08 comes from the vibration at 215 cm⁻¹ (kinetic energy 60% Mn, 24% Cr and 16% O), 1.01 from that at 461 cm⁻¹ (58% O and 37% Cr) and 0.81 from that at 511 cm⁻¹ (87% O). The polar vibrations' mean frequency, weighted by what each adds and taken over inverse squares, is 363 cm⁻¹.", "The lowest optical vibration's kinetic energy is 77% Mn and 15% O, and the highest one's 96% O.", "Where the gap without exact exchange is narrow or closed, as it is here, HSE06's electronic permittivity can be far off.", "Whether it has a gap depends on its magnetic state, since it is a metal in at least one other that was tried.", "The structure's symmetry forbids piezoelectricity.", "For comparison, the crystal was relaxed again and calculated wholly in PBEsol, with a U of 2.8 eV on Cr and 3.9 eV on Mn. Its volume there is 0.2% smaller. Its gap on the k-mesh is then 1.11 eV. That gives a mean electronic permittivity of 7.76 and a static one of 13.8, with the lowest vibration at 185 cm⁻¹. That relaxation, and any run in PBEsol with phonons or Berry phases, count in this record's times, but not in its values.", "The remaining notes are on the crystal's structure and ground state.", "The crystal's relaxation began in space group R-3 with 10 atoms in the primitive cell, and didn't keep that symmetry.", "The magnetic order is undecided, since the states that were compared may fill their orbitals differently.", "Against the structure on which the magnetic orders were first compared, the lowest one's relaxation strains the crystal by up to 6.0% and shifts atoms by up to 0.13 Å."]}, "run_times": {"this_property": ["r²SCAN+U finite-difference Γ-point phonons with their ground state (10 atoms, 252 k-points, spin-polarised): 17 min on 16 vCPUs (Intel Xeon).", "r²SCAN+U single point with Berry-phase polarisation, 31 runs (10 atoms, 448 k-points, spin-polarised): 14 to 65 s each on 16 vCPUs, summing to 21 min.", "HSE06 single point (10 atoms, 80 k-points, spin-polarised): 4.9 min on 16 vCPUs (Intel Xeon).", "HSE06 DFPT permittivity and Born charges with their ground state (10 atoms, 80 k-points, further k-points of its own for the field's response, spin-polarised): 8.6 min on 16 vCPUs (Intel Xeon).", "PBEsol+U single point, 4 runs (20 atoms, spin-polarised): from 10 s (24 k-points, light settings) to 26 s (60 k-points) on 4 vCPUs (AMD EPYC), summing to 67 s.", "PBEsol+U single point, 2 runs (spin-polarised): 22 s (10 atoms, 392 k-points) and 25 s (20 atoms, 192 k-points) on 16 vCPUs (AMD EPYC).", "PBEsol+U search for the lowest filling of the orbitals, 2 runs (20 atoms, 18 k-points, spin-polarised, light settings): 14 to 15 s each on 4 vCPUs (AMD EPYC).", "PBEsol+U relaxation (20 atoms, 60 k-points, spin-polarised, 7 steps): 21 s on 16 vCPUs (AMD EPYC).", "PBEsol+U single point with band energies, 3 runs (10 atoms, 392 k-points, spin-polarised): from 20 s (bands at 323 k-points) to 23 s (bands at 45 k-points) on 16 vCPUs (AMD EPYC), summing to 66 s.", "PBEsol+U DFPT Γ-point phonons, permittivity and Born charges with their ground state (10 atoms, 252 k-points, further k-points of its own for the field's response, spin-polarised): 73 s on 16 vCPUs (AMD EPYC).", "Together these used 15 vCPU-hours."]}}